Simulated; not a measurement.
{"formula": "Bi2O3", "space_group": "P31c", "property": "Raman spectrum", "method": {"name": "harmonic modes at Γ, from force constants, Born charges and Raman tensors by perturbation theory in r²SCAN, with Placzek's formula for a powder's areas at 532 nm and 300 K, off resonance", "program": "The DFT code, with our own scripts for the modes, their symmetries and their areas", "known_error": "In our tests on 40 insulators, half of 110 measured Raman lines were met within 1.4%, and nine in ten within 7%; the line of largest area was the one that is measured strongest in 8 of 10 crystals (whose spectra we took from memory), and no efficiency was set against a measured one."}, "notes": ["Strongest means of largest area. Widths aren't calculated, and a narrow line may stand taller.", "Only a few kinds of bond are examined in naming a mode's motion, so it may also stretch others.", "The vibrations are calculated without spin–orbit coupling, which can shift them with such heavy atoms.", "The remaining notes are on the crystal's structure and ground state.", "With spin–orbit coupling a gap in r²SCAN is usually too narrow, so it needn't be nearer the real one than the gap without."], "caution": "Some of these results are doubtful; see the notes after them.", "structure": {"cell": {"a": 7.803, "c": 6.087}, "sites": [["Bi", "2b", "1/3", "2/3", 0], ["Bi", "6c", 0.1435, 0.3413, 0.4979], ["O", "6c", 0.0807, 0.4922, 0.8005], ["O", "6c", 0.116, 0.867, 0.1173]], "relaxed_in": "r²SCAN", "starting_structure": "a calculated one from the Materials Project"}, "values": {"lines_allowed_by_symmetry": 28, "strongest_line_cm-1": 138, "strongest_line_percent_of_area": 30, "strongest_line_efficiency_1e-9_per_cm_per_sr": 1600, "total_efficiency_1e-9_per_cm_per_sr": 5400, "lines": [{"frequency_cm-1": 57, "symmetry": "E", "area_percent_of_strongest": 8, "kinetic_energy_and_motion": "Bi 93%"}, {"frequency_cm-1": 64, "symmetry": "E", "area_percent_of_strongest": 5, "kinetic_energy_and_motion": "Bi 96%"}, {"frequency_cm-1": 70, "symmetry": "E", "area_percent_of_strongest": 18, "kinetic_energy_and_motion": "Bi 95%"}, {"frequency_cm-1": 79, "symmetry": "E", "area_percent_of_strongest": 5, "kinetic_energy_and_motion": "Bi 86%"}, {"frequency_cm-1": 85, "symmetry": "A1", "area_percent_of_strongest": 2, "kinetic_energy_and_motion": "Bi 97%"}, {"frequency_cm-1": 108, "symmetry": "E", "area_percent_of_strongest": 5, "kinetic_energy_and_motion": "Bi 87%"}, {"frequency_cm-1": 110, "symmetry": "E", "area_percent_of_strongest": 18, "kinetic_energy_and_motion": "Bi 74%, O 26%"}, {"frequency_cm-1": 113, "symmetry": "A1", "area_percent_of_strongest": 32, "kinetic_energy_and_motion": "Bi 89%"}, {"frequency_cm-1": 138, "symmetry": "A1", "area_percent_of_strongest": 100, "kinetic_energy_and_motion": "Bi 86%"}, {"frequency_cm-1": 139, "symmetry": "E", "area_percent_of_strongest": 31, "kinetic_energy_and_motion": "Bi 88%"}, {"frequency_cm-1": 159, "symmetry": "E", "area_percent_of_strongest": 2, "kinetic_energy_and_motion": "O 78%, Bi 22%"}, {"frequency_cm-1": 169, "symmetry": "E", "area_percent_of_strongest": 1, "kinetic_energy_and_motion": "O 78%, Bi 22%"}, {"frequency_cm-1": 210, "symmetry": "E", "area_percent_of_strongest": 2, "kinetic_energy_and_motion": "O 85%, Bi 15%"}, {"frequency_cm-1": 215, "symmetry": "A1", "area_percent_of_strongest": 6, "kinetic_energy_and_motion": "O 87%; stretches Bi–O"}, {"frequency_cm-1": 244, "symmetry": "A1", "area_percent_of_strongest": 9, "kinetic_energy_and_motion": "O 83%, Bi 17%"}, {"frequency_cm-1": 254, "symmetry": "E", "area_percent_of_strongest": "<1", "kinetic_energy_and_motion": "O 92%"}, {"frequency_cm-1": 284, "symmetry": "E", "area_percent_of_strongest": 2, "kinetic_energy_and_motion": "O 97%; stretches Bi–O"}, {"frequency_cm-1": 297, "symmetry": "E", "area_percent_of_strongest": "<1", "kinetic_energy_and_motion": "O 97%"}, {"frequency_cm-1": 326, "symmetry": "E", "area_percent_of_strongest": 8, "kinetic_energy_and_motion": "O 99%; stretches Bi–O"}, {"frequency_cm-1": 348, "symmetry": "E", "area_percent_of_strongest": 1, "kinetic_energy_and_motion": "O 97%; stretches Bi–O"}, {"frequency_cm-1": 348, "symmetry": "A1", "area_percent_of_strongest": 2, "kinetic_energy_and_motion": "O 98%; stretches Bi–O"}, {"frequency_cm-1": 383, "symmetry": "A1", "area_percent_of_strongest": 11, "kinetic_energy_and_motion": "O 99%"}, {"frequency_cm-1": 441, "symmetry": "E", "area_percent_of_strongest": 3, "kinetic_energy_and_motion": "O 96%; stretches Bi–O"}, {"frequency_cm-1": 461, "symmetry": "E", "area_percent_of_strongest": 4, "kinetic_energy_and_motion": "O 97%; stretches Bi–O"}, {"frequency_cm-1": 463, "symmetry": "A1", "area_percent_of_strongest": 46, "kinetic_energy_and_motion": "O 98%; stretches Bi–O"}, {"frequency_cm-1": 508, "symmetry": "A1", "area_percent_of_strongest": 7, "kinetic_energy_and_motion": "O 96%; stretches Bi–O"}, {"frequency_cm-1": 543, "symmetry": "E", "area_percent_of_strongest": 1, "kinetic_energy_and_motion": "O 96%; stretches Bi–O"}, {"frequency_cm-1": 566, "symmetry": "E", "area_percent_of_strongest": 1, "kinetic_energy_and_motion": "O 97%; stretches Bi–O"}], "optical_modes_by_where_symmetry_allows_them": {"Raman and infrared": "9A1 + 19E", "neither Raman nor infrared": "10A2"}, "mean_electronic_permittivity": 6.38}, "ground_state": {"method": "r²SCAN", "program": "dft", "energy_above_hull_meV_per_atom": 35, "magnetic_order": "none"}, "notes_on_the_results": {"notes": ["A spectrum might not resolve the strongest and the line at 139.1 cm⁻¹. As one line, they would have an efficiency of 2116 × 10⁻⁹ per cm and steradian, but only vibrations that symmetry makes equal count as one line here.", "In the vibration at 138 cm⁻¹, with the largest move of an atom taken as 0.1 Å, the first-order changes of length include +0.01 to +0.07 Å for Bi–O (2.12 to 2.41 Å long, and changing most at 2.28).", "For the three strongest lines, the sites with at least 15% of the kinetic energy are: Bi2 (84%) in the A1 line at 138 cm⁻¹; O2 (97%) in the A1 line at 463 cm⁻¹; Bi2 (47%) and Bi1 (42%) in the A1 line at 113 cm⁻¹. An element's sites are numbered in the structure's order.", "With a least direct gap of only 2.11 eV in r²SCAN, the Raman strengths are rough, and in our test a gap of 1.2 eV gave ZnO the wrong strongest line. They grow fast as a gap narrows, so any error in the gap shows in them, and a laser of 2.33 eV that is near the real gap, or above it, gives other strengths, by resonance.", "The lowest frequency is too near zero to tell whether the crystal would distort, since for such a vibration a real one under 20 cm⁻¹ can't be told from an imaginary one.", "Polar modes are given at their transverse frequencies, with only the Raman area that is scattered within about 15 cm⁻¹ of those. Their longitudinal and oblique waves scatter at other frequencies, up to 612 cm⁻¹, and are left out of the lines, the total and the shares.", "A separate calculation of its harmonic spectrum, by frozen waves, found no imaginary mode at its own wavevectors.", "The remaining notes are on the crystal's structure and ground state.", "The crystal lies 35 meV per atom above another structure of this formula, a measured one (COD 1526458) in space group P2_1/c.", "Without spin–orbit coupling, a wide gap in r²SCAN of an oxide of Bi is typically within about 10% of the measured edge of absorption."]}, "run_times": {"this_property": ["r²SCAN DFPT Γ-point phonons, permittivity and Born charges with their ground state (20 atoms, 80 k-points, further k-points of its own for the field's response): 1.9 min on 16 vCPUs (AMD EPYC).", "r²SCAN DFPT Raman tensors and χ⁽²⁾ with their ground state (20 atoms, 36 k-points, 150-point k-mesh for the density and further k-points of its own for the field's response): 1.9 min on 16 vCPUs (AMD EPYC).", "Together these used 61 vCPU-minutes."]}}